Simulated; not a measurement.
{"property": "core-level binding energies and their shifts (XPS)", "surface": "hydroxylated monoclinic ZrO₂(-111), with 4.5 bridging OH per nm²", "species": "AlCl3 (aluminium trichloride), adsorbed whole. 2 of its Cl are each bonded to 1 Zr of the surface; its Al is bonded to 2 O of the surface. It accepts 1 hydrogen bond. Within the slab 1 Zr–O bond opened.", "structure_from": "r²SCAN+rVV10 in our DFT code relaxed it, after a search with a learned potential. It's the lowest structure found in which the adsorbate stays whole, and its reactions, which may lead lower, weren't searched for. In that functional it lies at -3.71 eV from the clean slab and the free adsorbate.", "series": ["Core levels after adsorption of the methylaluminium chlorides on hydroxylated monoclinic ZrO₂(-111), with 4.5 bridging OH per nm², changing the number of Cl", "Core levels after adsorption of compounds of Al on hydroxylated monoclinic ZrO₂(-111), with 4.5 bridging OH per nm², changing the ligands", "Core levels after adsorption of the compounds MCl3 on hydroxylated monoclinic ZrO₂(-111), with 4.5 bridging OH per nm², changing the central atom M", "Core levels after adsorption of AlCl3 on hydroxylated crystalline oxides, changing the oxide", "Core levels after adsorption of AlCl3 on monoclinic ZrO₂(-111), changing how the surface is ended"], "slab": "The slab was cut from the bulk crystal, with 3 trilayers, of which the lowest is held. Water was split on it, at places that were sought with the learned potential PET-MAD and ranked in r²SCAN+rVV10. Its back has the same ending, which is held too. Here its cell has 12 H, 78 O, 36 Zr, Al and 3 Cl in all, on 1.33 nm², which makes 0.75 of the added species per nm². Every OH bridges two Zr, whereas half of those on the like face of HfO₂ are terminal, so the two differ in their sites as well as their cation.", "definition": "A binding energy is the energy that takes one electron out of that atom's core shell, with the other electrons relaxed and the nuclei held, as in the main line of an X-ray photoelectron spectrum (XPS). It counts from the clean face's vacuum level, with the substrate's own lines held where they are on the clean face, as spectra are aligned in practice. A measured spectrum counts from the sample's Fermi level, and so lies several eV lower, so it's the distances between the lines here, the substrate's included, that compare with one. A shift is this line less the other, so that a positive one is a higher binding energy. Its initial-state part is the change in the depth of the shell's Kohn–Sham level without a hole, and its final-state part is the rest, which is negative where the hole is better screened. Satellites, multiplets and vibrations are left out.", "method": "Plane-wave PAW DFT in VASP 6.6.1, in r²SCAN, HSE06 and PBEsol, all on that one structure, with a cutoff of 450 eV, real-space projectors, Gaussian smearing of 0.05 eV, the Γ point, and the Coulomb kernel cut off across the vacuum. The PAW files are H, O, Zr_sv, Al_GW and Cl_GW. Each energy is the difference of two self-consistent total energies, with and without the hole (ΔSCF). The hole is spherical and has no spin, and the rest of the core is frozen. The runs have no spin. The electron leaves the slab. Our own classical correction turns the thin slab, with a hole in every cell, into a thick solid with one hole. It treats the hole as a charge in a layered dielectric (after Komsa and Pasquarello, Phys. Rev. Lett. 110, 095505, 2013), whose permittivity is the slab's own answer to a field in r²SCAN. With a hole the bands' fillings are held, with few or no empty bands, so VASP's warnings of too few bands and of their order are expected. The energy is minimised until a step gains under 3 meV, or for at most 16 steps (twice, if those still gain over 30), in PBEsol from the ground state's orbitals, and then in each other functional from the last one's. That aims at the state which grows out of the ground state, though where the hole pulls an empty level down, electrons can drift into it. Charges are Bader's, from critic2, and count the hole's own. They're only a rough guide to a shift, since a hole makes its atom's basin swell, and the border between two atoms of one element moves easily. So a species' gain of Bader electrons overstates what the hole draws from the slab, most of all where its atom is bonded to the surface. A bond here is a distance within about 0.4 Å of the sum of two covalent radii.", "scale": "The calculation gives only differences, so each functional is made to match one measured line of each element, which no shift depends on: Al 2p3/2 at 72.7 eV from the Fermi level in aluminium (as given by Preobrajenski et al., 2021), with HSE06 made to match r²SCAN on AlCl3 gas instead; Cl 2p3/2 at 207.39 eV in HCl gas (as given by Beach, 1985); Zr 3d5/2 at 178.8 eV from the Fermi level in zirconium (as given by the X-Ray Data Booklet), with HSE06 made to match r²SCAN on ZrCl4 gas instead; O 1s at 539.9 eV in H2O gas (as given by Ozaki et al., 2016). ", "known_errors": "Our lab check was on OH, water and small molecules on oxides, half of them on TiO₂. r²SCAN missed 14 measured shifts between two lines of one element in one sample by 0.30 eV on average, or 11% of their mean size (HSE06 by 0.31 eV and PBEsol by 0.29 eV), and by 1.1 at most, and had the right sign in 14 of the 14 of 0.2 eV or more. It missed 4 distances between lines of unlike elements by 0.34 eV on average, or 0.16% (HSE06 by 0.26 eV and PBEsol by 0.53 eV), and by 0.5 at most. That met our own marks. It had no case like this one, with such a species on this sort of substrate, so these values' errors may be larger. A transition metal's own line in a compound is less sure: r²SCAN missed 6 measured shifts of Ti, Cr, Fe and Co between gases by 0.45 eV on average, or 18% (HSE06 by 0.30 eV). The scale of Al and Zr is set in a metallic crystal, and carries over to other materials less well. On such scales r²SCAN's binding energies of gases were off from measurements by -0.1 to +0.1 eV for Sn, -1.2 to -0.3 eV for Ti, -1.1 to -0.3 eV for Cr, +0.3 to +0.4 eV for Fe and +0.2 to +0.9 eV for Co (at most 0.3%), and no other element was tested. A distance between such a line and another element's has that error too, and shifts between like compounds should be surer. On the molecules by which we chose the PAW files, r²SCAN's shifts differed on average from those of all-electron PySCF, whose whole core relaxes, by 0.15 eV for Al (6%; 6 molecules; 0.09 eV in the final-state part alone), 0.09 eV for Cl (3%; 7 molecules; 0.03 eV in the final-state part alone), 0.05 eV for Zr (2%; 4 molecules; 0.05 eV in the final-state part alone) and 0.03 eV for O (2%; 8 molecules; 0.05 eV in the final-state part alone). In tests on a few insulators and semiconductors, a line moved by 0.03 eV on average and 0.16 at most with the holes twice as far apart, at the same coverage (21 holes, in PBEsol); by 0.03 eV on average and 0.10 at most with a thicker slab (9 holes, in PBEsol); by 0.01 eV on average and 0.08 at most with a finer k-mesh (15 holes, in PBEsol); by 0.03 eV on average and 0.13 at most with a cutoff of 600 eV and exact projectors (9 holes, in r²SCAN). Between our thin slabs of one compound, the distance of the substrate's own lines from each other varies by up to about 0.4 eV (0.7 in SrTiO₃). No shift of a surface species from a free molecule was checked against measurements, and such a one also has the error of the face's vacuum level. The lines are for this coverage, and include the field of the species in the other cells. In three PBEsol tests outside metals, a quarter of the coverage moved a line by 0.14 to 0.37 eV, or 14 to 27% of the species' change to the vacuum level. A line also depends on its structure: bonds 0.02 Å shorter moved one molecule's Hf 4f by 0.22 eV.", "substrate": {"about": "Its own lines are of a hole on one atom near the clean slab's middle, which is only 5 Å under its outermost atoms, moved by their initial-state shifts to the mean of that element's atoms there.", "binding_energy_eV": {"Zr 3d5/2": {"r²SCAN": 186.1, "HSE06": 186.12, "PBEsol": 185.78}, "O 1s": {"r²SCAN": 534.66, "HSE06": 534.63, "PBEsol": 534.83}}, "standard_deviation_of_those_atoms'_levels_in_r²SCAN_eV": {"Zr": 0.05, "O": 0.22}, "electronic_permittivity_in_the_slab's_middle_in_r²SCAN": 4.9, "change_of_the_vacuum_level_from_the_clean_face's_in_r²SCAN_eV": 1.13}, "lines": [{"line": "Al 2p3/2", "atom": "Al1", "which_is": "Al in AlCl3, bonded to 3 Cl, and to 2 O of the surface", "atoms_like_it_with_itself": 1, "bond_lengths_ang": {"Cl": [2.19, 2.25, 2.28], "surface O": [1.8, 1.91]}, "height_over_the_clean_face's_outermost_heavy_atom_ang": 1.1, "binding_energy_eV": {"r²SCAN": 79.29, "HSE06": 79.27, "PBEsol": 79.03}, "shifts": [{"from": "free AlCl3's Al bonded to 3 Cl", "eV": {"r²SCAN": -3.35, "HSE06": -3.37, "PBEsol": -3.38}, "initial-state_part_in_r²SCAN_eV": -1.98, "final-state_part_in_r²SCAN_eV": -1.37}], "in_r²SCAN": {"bader_charge_without_and_with_the_hole_e": [2.45, 2.69], "species'_gain_of_bader_electrons_with_the_hole": 0.3, "correction_for_the_hole's_images_already_included_eV": 2.64}}, {"line": "Cl 2p3/2", "atom": "Cl2", "which_is": "Cl in AlCl3, bonded to Al, and to Zr of the surface", "atoms_like_it_with_itself": 1, "bond_lengths_ang": {"Al": [2.25], "surface Zr": [2.7]}, "height_over_the_clean_face's_outermost_heavy_atom_ang": 1.1, "binding_energy_eV": {"r²SCAN": 203.52, "HSE06": 203.52, "PBEsol": 203.54}, "shifts": [{"from": "free AlCl3's Cl bonded to Al", "eV": {"r²SCAN": -2.91, "HSE06": -2.91, "PBEsol": -2.9}, "initial-state_part_in_r²SCAN_eV": -1.32, "final-state_part_in_r²SCAN_eV": -1.59}], "in_r²SCAN": {"bader_charge_without_and_with_the_hole_e": [-0.78, -0.02], "species'_gain_of_bader_electrons_with_the_hole": 0.18, "correction_for_the_hole's_images_already_included_eV": 2.59}}, {"line": "Cl 2p3/2", "atom": "Cl3", "which_is": "Cl in AlCl3, bonded to Al, and to Zr of the surface", "atoms_like_it_with_itself": 1, "bond_lengths_ang": {"Al": [2.28], "surface Zr": [2.71]}, "hydrogen_bonds": ["accepted from O, 2.39 Å from the H"], "height_over_the_clean_face's_outermost_heavy_atom_ang": 0.9, "binding_energy_eV": {"r²SCAN": 203.87, "HSE06": 203.87, "PBEsol": 203.88}, "shifts": [{"from": "free AlCl3's Cl bonded to Al", "eV": {"r²SCAN": -2.56, "HSE06": -2.56, "PBEsol": -2.56}, "initial-state_part_in_r²SCAN_eV": -0.93, "final-state_part_in_r²SCAN_eV": -1.63}], "in_r²SCAN": {"bader_charge_without_and_with_the_hole_e": [-0.78, -0.02], "species'_gain_of_bader_electrons_with_the_hole": 0.19, "correction_for_the_hole's_images_already_included_eV": 2.57}}, {"line": "Cl 2p3/2", "atom": "Cl4", "which_is": "Cl in AlCl3, bonded to Al", "atoms_like_it_with_itself": 1, "bond_lengths_ang": {"Al": [2.19]}, "height_over_the_clean_face's_outermost_heavy_atom_ang": 3.3, "binding_energy_eV": {"r²SCAN": 202.66, "HSE06": 202.66, "PBEsol": 202.75}, "shifts": [{"from": "free AlCl3's Cl bonded to Al", "eV": {"r²SCAN": -3.77, "HSE06": -3.77, "PBEsol": -3.7}, "initial-state_part_in_r²SCAN_eV": -2.63, "final-state_part_in_r²SCAN_eV": -1.14}], "in_r²SCAN": {"bader_charge_without_and_with_the_hole_e": [-0.82, 0.02], "species'_gain_of_bader_electrons_with_the_hole": 0.15, "correction_for_the_hole's_images_already_included_eV": 2.93}}, {"line": "Zr 3d5/2", "atom": "Zr5", "which_is": "surface Zr bonded to 6 O, and to Cl of the species", "atoms_like_it_with_itself": 2, "bond_lengths_ang": {"O": [2.05, 2.08, 2.08, 2.16, 2.27, 2.27], "species Cl": [2.7]}, "height_over_the_clean_face's_outermost_heavy_atom_ang": -1.5, "binding_energy_eV": {"r²SCAN": 186.16, "HSE06": 186.18, "PBEsol": 185.83}, "shifts": [{"from": "the substrate's own line", "eV": {"r²SCAN": 0.05, "HSE06": 0.05, "PBEsol": 0.05}, "initial-state_part_in_r²SCAN_eV": 0.0, "final-state_part_in_r²SCAN_eV": 0.05}], "in_r²SCAN": {"bader_charge_without_and_with_the_hole_e": [2.64, 2.68], "range_of_the_like_atoms'_initial-state_shifts_from_this_one_eV": [0.0, 0.22], "correction_for_the_hole's_images_already_included_eV": 2.29}}, {"line": "O 1s", "atom": "O6", "which_is": "surface O bonded to 3 Zr, and to Al of the species", "atoms_like_it_with_itself": 1, "bond_lengths_ang": {"Zr": [2.24, 2.27, 2.37], "species Al": [1.91]}, "height_over_the_clean_face's_outermost_heavy_atom_ang": -0.8, "binding_energy_eV": {"r²SCAN": 534.83, "HSE06": 534.85, "PBEsol": 534.98}, "shifts": [{"from": "the substrate's own line", "eV": {"r²SCAN": 0.17, "HSE06": 0.22, "PBEsol": 0.15}, "initial-state_part_in_r²SCAN_eV": -0.03, "final-state_part_in_r²SCAN_eV": 0.2}], "in_r²SCAN": {"bader_charge_without_and_with_the_hole_e": [-1.46, -0.89], "correction_for_the_hole's_images_already_included_eV": 2.37}}, {"line": "O 1s", "atom": "O7", "which_is": "surface O bonded to H and Zr, and to Al of the species", "atoms_like_it_with_itself": 1, "bond_lengths_ang": {"H": [0.96], "Zr": [2.15], "species Al": [1.8]}, "height_over_the_clean_face's_outermost_heavy_atom_ang": 0.8, "binding_energy_eV": {"r²SCAN": 536.81, "HSE06": 536.8, "PBEsol": 536.82}, "shifts": [{"from": "the substrate's own line", "eV": {"r²SCAN": 2.15, "HSE06": 2.17, "PBEsol": 1.99}, "initial-state_part_in_r²SCAN_eV": 0.67, "final-state_part_in_r²SCAN_eV": 1.48}], "in_r²SCAN": {"bader_charge_without_and_with_the_hole_e": [-1.42, null], "correction_for_the_hole's_images_already_included_eV": 2.57}}], "agreement_of_the_functionals": {"shifts_whose_sign_they_agree_on": 6, "shifts_whose_sign_they_disagree_on": 0, "other_shifts_within_0.1_eV_of_zero_in_one_or_more": 1, "their_mean_span": "0.05 eV, or 2% of the shifts' mean size"}, "clean_face's_top_atoms'_binding_energies_in_r²SCAN_eV": ["O bonded to H and 2 Zr, 0.0 Å deep: 535.68", "O bonded to H and 2 Zr, 0.3 Å deep: 536.22", "Zr bonded to 7 O, 1.2 Å deep: 186.55", "O bonded to 3 Zr, 1.2 Å deep: 534.07", "Zr bonded to 6 O, 1.7 Å deep: 185.88", "O bonded to 4 Zr, 2.6 Å deep: 534.58", "Zr bonded to 7 O, 2.0 Å deep: 186.24", "O bonded to 3 Zr, 1.8 Å deep: 534.34", "O bonded to 3 Zr, 2.8 Å deep: 534.17"], "structure": {"about": "In Å, with z along the outward normal. The atoms with lines are numbered, and the rest of the species and the slab's nearest atoms follow.", "cell_ang": [[11.97, 0.0, 0.0], [-4.981, 11.115, 0.0], [0.0, 0.0, 24.0]], "atoms": ["Al1 0.00 0.00 0.00", "Cl2 1.09 -1.96 0.01", "Cl3 -2.27 -0.11 -0.14", "Cl4 0.09 0.23 2.17", "Zr5 0.56 -2.17 -2.64", "O6 -0.01 -0.10 -1.90", "O7 0.50 1.71 -0.29", "H 0.50 2.32 0.45", "O 0.52 -2.54 -4.66", "O 2.53 -1.55 -2.93", "O -0.73 -3.68 -2.03", "Zr 1.09 1.96 -2.35", "O 1.76 -3.96 -2.41", "Zr -2.01 0.30 -2.81", "O -1.51 -1.65 -3.41", "H -3.13 -2.24 -0.80", "O -0.73 1.87 -3.59", "O 2.79 0.84 -1.45", "H 3.13 1.07 -0.58", "O -0.03 3.77 -2.04", "O -3.96 -0.30 -2.60", "H 4.05 -1.63 -0.65", "O 2.08 1.05 -3.91", "O -3.64 -2.82 -1.39", "Zr 3.70 -3.35 -2.81", "O 2.49 3.49 -2.31", "O -3.06 2.12 -2.58", "Zr 0.27 -5.58 -2.34", "Zr -1.22 -1.58 -5.53", "Zr -2.52 -3.66 -3.09"]}, "run_times": ["the ground state of a slab in VASP, in PBEsol and then r²SCAN and then HSE06, with its answer to a field (130 atoms): 3,421 s on 16 vCPUs (Intel Xeon).", "a core hole of a slab in VASP, in PBEsol and then r²SCAN and then HSE06, 7 runs (130 atoms): 2,005 to 2,817 s each on 16 vCPUs (AMD EPYC, Intel Xeon)."]}